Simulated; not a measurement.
{"formula": "YHf2Ga4", "space_group": "I4/mmm", "property": "relaxed structure and formation energy", "method": {"name": "r²SCAN", "program": "dft", "known_error": "On alloys and other crystals with few anions or none in our tests, it missed measured formation enthalpies by 0.05 eV per atom and volumes by 1.5% on average. Its competing phases and elements may have used any of our builds. Put on one zero, their energies agreed within 0.13 meV per atom in nine of ten, but about one magnetic run in fifty ended in another state."}, "notes": ["A learned potential took the relaxation's first steps, and DFT finished it. No distortion of lower symmetry was looked for, except any that an order of spins or orbitals brings, so the crystal may be unstable against one.", "The values with spin–orbit coupling rest on a further run, with no atom moved. All the others leave it out.", "The hull is built from a list of measured and predicted phases of these elements, in the same method. Most of those were relaxed by a learned potential and then loosely by DFT, which in a few left the potential's cell as it was.", "In our tests the cohesive energies of 22 transition metals missed by 0.4 eV per atom on average, and a compound carries its elements' errors in proportion.", "The states at the Fermi level are averaged over about 0.1 eV.", "The formation energy is relative to hcp Y (ferromagnetic in r²SCAN, unlike the real metal; the moments lower that metal by about 40 meV per Y atom), hcp Hf and α-Ga.", "Our list of phases has no other structure of this formula, so none was compared."], "structure": {"cell": {"a": 6.815, "c": 5.838}, "sites": [["Y", "2a", 0, 0, 0], ["Hf", "4d", 0, 0.5, 0.25], ["Ga", "8h", 0.3067, 0.3067, 0]], "relaxed_in": "r²SCAN", "before_relaxation": {"source": "a calculated one from the Alexandria database", "space_group": "I4/mmm", "cell": {"a": 6.867, "c": 5.866}, "sites": [["Y", "2a", 0, 0, 0], ["Hf", "4d", 0, 0.5, 0.25], ["Ga", "8h", 0.3056, 0.3056, 0]]}}, "values": {"formation_energy_eV_per_atom": -0.56, "energy_above_hull_meV_per_atom": 116, "cohesive_energy_eV_per_atom": 4.59, "band_gap_eV": 0.0, "states_at_fermi_level_per_eV_per_atom": 0.57, "unenhanced_sommerfeld_coefficient_mJ_per_K2_per_mol_of_atoms": 1.34, "density_g_per_cm3": 8.88, "volume_Å3_per_atom": 19.37, "magnetic_order": "none", "formation_energy_with_spin_orbit_eV_per_atom": -0.561, "band_gap_with_spin_orbit_eV": 0.0, "states_at_fermi_level_with_spin_orbit_per_eV_per_atom": 0.57, "dimensions_of_bonding": 3, "is_polar": false, "nearest_neighbours_Å": {"Ga–Ga": 2.63, "Hf–Ga": 2.87, "Y–Ga": 2.96}, "neighbours": {"Y": "12 Ga (4 at 2.96 and 8 at 3.46 Å) and 8 Hf at 3.71 Å", "Hf": "8 Ga at 2.87 Å, 2 Hf at 2.92 Å and 4 Y at 3.71 Å", "Ga": "4 Ga (2 at 2.63 and 2 at 3.12 Å), 4 Hf at 2.87 Å and 3 Y (1 at 2.96 and 2 at 3.46 Å)"}, "lowest_mixture_of_other_formulas": [{"formula": "HfGa", "space_group": "I4_1/amd", "share_of_atoms": 0.571, "formation_energy_eV_per_atom": -0.604, "structure_is_by_analogy": true}, {"formula": "YGa2", "space_group": "P6/mmm", "share_of_atoms": 0.429, "formation_energy_eV_per_atom": -0.773, "structure_is_from": "the Materials Project"}], "energy_above_that_mixture_meV_per_atom": 116}, "notes_on_the_results": {"notes": ["The HfGa in the mixture lies 29 meV per atom below a measured form, which is in space group Pbcm (COD 1522450).", "The relaxed crystal is itself among the listed phases, one built by analogy.", "No lower state came from starting with parallel or opposed spins."]}, "run_times": {"relaxation_and_ground_state": ["The learned potential PET-MAD, first guess at the structure, which DFT may not use (7 atoms): 11 s on 4 vCPUs (AMD EPYC).", "r²SCAN single point, 9 runs: from 10 s (7 atoms, 256 k-points, light settings) to 42 s (14 atoms, 128 k-points, spin-polarised, light settings) on 4 vCPUs (Intel Xeon), summing to 3.4 min.", "r²SCAN single point, 2 runs (14 atoms, 128 k-points, spin-polarised, light settings): 9 to 15 s each on 16 vCPUs (AMD EPYC).", "r²SCAN relaxation (7 atoms, 7×7×7 k-mesh, 4 steps): 17 s on 4 vCPUs (Intel Xeon).", "r²SCAN single point with band energies (7 atoms, 7×7×7 k-mesh, bands at 150 k-points): 26 s on 4 vCPUs (Intel Xeon).", "r²SCAN single point with density of states (7 atoms, 5×5×5 k-mesh, 10×10×10 k-mesh for the density of states): 20 s on 4 vCPUs (Intel Xeon).", "r²SCAN+SOC single point with density of states (7 atoms, 5×5×5 k-mesh, 10×10×10 k-mesh for the density of states): 13 s on 16 vCPUs (AMD EPYC).", "Together these used 28 vCPU-minutes."]}}